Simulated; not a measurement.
{"formula": "Tl2PdI2Br4", "space_group": "C2/m", "property": "electric field gradients and quadrupole couplings", "method": {"name": "r²SCAN+rVV10", "program": "dft", "known_error": "In our tests on 74 crystals, 83 quadrupole couplings of various elements lay typically 10% from the measured ones, and within 25% four times in five, though small ones can be far off."}, "notes": ["The gradients are for atoms at rest. Vzz is the tensor's principal value of largest size. A coupling is the size of eQVzz/h, for the isotope's tabulated quadrupole moment Q (Stone, IAEA, INDC(NDS)-0833, 2021).", "Spin–orbit coupling is left out, which can move the gradients at and beside Tl and I. In our tests it moved some heavy elements' by next to nothing, and Bi's in Bi₂Se₃ by over half.", "We haven't compared a gradient at Tl with measurement, so the known error doesn't cover it.", "The remaining notes are on the crystal's structure and ground state.", "With spin–orbit coupling a gap in r²SCAN+rVV10 is usually too narrow, so it needn't be nearer the real one than the gap without."], "caution": "The crystal's structure or ground state is in some doubt; see the notes after the results.", "structure": {"cell": {"a": 11.814, "b": 7.35, "c": 8.264, "beta": 128.81}, "sites": [["Tl", "4i", 0.2508, 0, 0.7344], ["Pd", "2a", 0, 0, 0], ["I", "4i", 0.2843, 0, 0.3332], ["Br", "8j", 0.0422, 0.2393, 0.8297]], "relaxed_in": "r²SCAN+rVV10", "starting_structure": "a calculated one from the Alexandria database"}, "values": {"sites": {"Tl": {"Vzz_1e21_V_per_m2": 5.06, "asymmetry": 0.36}, "Pd": {"Vzz_1e21_V_per_m2": null}, "I": {"Vzz_1e21_V_per_m2": 70.3, "asymmetry": 0.08, "isotope": "127I", "quadrupole_coupling_size_MHz": 1169, "highest_NQR_line_MHz": 350}, "Br": {"Vzz_1e21_V_per_m2": 47.9, "asymmetry": 0.12, "Vzz_axis": "towards a neighbouring Pd", "isotope": "79Br", "quadrupole_coupling_size_MHz": 358, "highest_NQR_line_MHz": 179}}}, "ground_state": {"method": "r²SCAN+rVV10", "program": "dft", "energy_above_hull_meV_per_atom": 9, "magnetic_order": "none"}, "notes_on_the_results": {"notes": ["In 10²¹ V/m², Vzz comes out as +0.61 (asymmetry 0.57) at Pd. That isn't given as a value, since it's what is left of large parts that cancel, on which our codes have disagreed.", "Among the atoms of Br, Vzz lies along 2 different directions.", "By Löwdin's projections, Br's p orbital along the axis of Vzz holds 1.51 electrons, and the two across it 1.88 each on average. These counts move charge from anions to cations, so they compare only between sites with like neighbours, and to about 0.03 electron. In our tests such counts followed large changes of a gradient, but not always those of about 10%.", "The remaining notes are on the crystal's structure and ground state.", "In r²SCAN+rVV10, a gap as narrow as this crystal's is often half the real one, or less."]}, "run_times": {"this_property": ["r²SCAN+rVV10 single point with electric field gradients (9 atoms, 144 k-points): 33 s on 4 vCPUs (Intel Xeon).", "r²SCAN+rVV10 single point (9 atoms, 144 k-points): 79 s on 4 vCPUs (Intel Xeon).", "Together these used 7.5 vCPU-minutes."]}}